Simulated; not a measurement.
{"material": "amorphous Ge₄₅Se₃₉Te₁₆", "nominal_atomic_percent": {"Ge": 45.0, "Se": 39.0, "Te": 16.0}, "how_its_cells_were_made": "A learned potential (a NEP) cooled 6 melts of about 100 atoms (starting temperature 1200 K) at 0.7 K/ps, under 0.3 GPa, and another, PET-MAD, annealed them. VASP, in r²SCAN+rVV10 without spin, then relaxed each glass's atoms and volume at 0 K. The melts were cooled under a load, which was chosen to bring six trial glasses near their measured densities. So fast a quench leaves more disorder than a real glass has, and the composition may really crystallise or unmix.", "cell": "Number 2 of 6. One cell's values scatter about the glass's.", "atoms_in_the_cell": {"Ge": 45, "Se": 39, "Te": 16}, "structure": {"method": "A learned potential's quench, last relaxed in r²SCAN+rVV10 by our DFT code.", "cubic_cell_side_angstrom": 14.325, "positions_angstrom": {"Ge": [[3.98, 5.45, 6.33], [2.68, 4.47, 9.46], [12.66, 8.65, 6.68], [4.53, 4.59, 12.47], [6.09, 12.16, 8.83], [6.57, 11.89, 14.28], [8.11, 5.72, 14.1], [8.62, 9.12, 12.96], [10.43, 5.67, 6.84], [13.27, 14.14, 11.89], [8.64, 14.19, 7.14], [3.44, 8.3, 8.48], [9.31, 6.59, 4.84], [7.17, 5.48, 3.96], [8.79, 13.11, 11.52], [0.86, 0.86, 10.23], [7.26, 2.32, 1.89], [0.09, 3.68, 11.59], [13.48, 11.02, 10.7], [10.87, 12.52, 4.98], [8.51, 9.43, 8.23], [0.84, 5.55, 0.56], [14.3, 11.47, 14.3], [7.1, 7.85, 2.94], [12.87, 4.76, 0.18], [0.46, 9.7, 7.7], [14.24, 1.1, 4.03], [2.13, 12.83, 2.64], [10.4, 6.71, 9.09], [12.01, 0.49, 4.95], [6.23, 5.15, 8.78], [2.57, 12.64, 8.21], [8.51, 0.37, 4.7], [1.19, 4.7, 4.2], [9.1, 3.89, 10.28], [13.5, 6.57, 4.99], [0.31, 0.6, 14.23], [3.72, 11.71, 6.17], [6.78, 1.37, 13.37], [14.08, 2.14, 1.8], [12.66, 8.28, 0.99], [10.87, 9.19, 2.72], [10.17, 1.51, 8.15], [2.42, 6.09, 13.02], [4.91, 8.33, 14.29]], "Se": [[13.42, 9.51, 13.34], [11.34, 6.82, 3.48], [5.57, 6.01, 0.1], [5.23, 2.22, 0.71], [0.36, 7.36, 2.01], [4.4, 3.48, 7.56], [11.56, 6.62, 13.92], [8.44, 4.44, 2.03], [1.67, 10.77, 1.52], [3.53, 5.5, 4.04], [0.23, 12.08, 8.15], [12.51, 4.72, 6.29], [6.59, 1.57, 4.05], [1.69, 3.71, 1.93], [10.25, 1.88, 4.16], [4.48, 6.15, 10.41], [0.57, 13.15, 4.38], [0.84, 12.41, 12.22], [1.4, 9.08, 9.8], [10.12, 1.63, 10.47], [7.09, 3.15, 11.86], [2.65, 0.61, 8.54], [8.6, 7.92, 0.96], [12.52, 3.06, 12.89], [12.25, 3.62, 2.17], [8.63, 0.94, 0.55], [9.88, 12.16, 7.16], [14.15, 2.92, 9.38], [6.64, 0.12, 8.45], [11.34, 5.15, 10.51], [2.75, 8.46, 13.34], [6.2, 13.6, 12.33], [2.49, 0.21, 1.11], [5.83, 6.8, 6.88], [8.98, 12.66, 3.5], [5.99, 11.06, 6.72], [6.14, 9.74, 12.75], [11.7, 12.68, 10.64], [7.84, 11.11, 10.11]], "Te": [[1.46, 2.44, 5.58], [11.21, 9.23, 9.02], [2.44, 9.42, 5.91], [12.52, 10.48, 4.62], [8.8, 3.65, 7.32], [9.28, 11.63, 13.83], [5.07, 9.38, 2.34], [8.01, 7.32, 9.92], [8.46, 9.06, 4.88], [0.48, 6.2, 11.22], [3.94, 11.41, 10.07], [4.4, 12.75, 3.91], [1.79, 6.24, 7.54], [12.53, 0.93, 7.43], [2.21, 2.25, 12.21], [12.66, 13.17, 0.92]]}}, "density": {"method": "The volume that VASP's r²SCAN+rVV10 gave after the learned potential's quench.", "known_error": "It was about 4% under the measured density in 32 chalcogenide glasses and films.", "g_per_cm3": 4.74}, "thermal_conductivity": {"method": "Calculated by the harmonic theory of Allen and Feldman, in r²SCAN+rVV10 without spin, by our plane-wave PAW DFT code. That relaxed the cell's atoms again at its volume, to 0.003 eV/Å, and found its force constants by perturbation theory, at 300 eV and Γ. They were interpolated to 4×4×4 wavevectors, with the long-ranged forces of the Born charges. A mode's diffusivity sums its couplings to the others by the heat flux, and we gave that sum's delta function a Gaussian's standard deviation of 0.38 meV, which is four spacings of the lower half of the modes. The modes have Bose–Einstein statistics, and the structure is frozen at every temperature. Anharmonicity, the long free paths of sound waves, any electrons' heat and a film's interfaces are left out.", "known_error": "It usually reads low, and it failed its check on changes. For about 35 chalcogenide glasses and films at room temperature, it gave a median of about 0.75 of the measured value, and 0.6 to 1.15 for eight in ten. Most bulk selenides read about 0.7, as did Ge₂Sb₂Te₅, the best-measured film, while one laboratory's films and two Te-rich glasses mostly read high. It followed the changes among bulk Ge–Ga–Se glasses, but among like tellurides it did worse than assuming none. Other temperatures are unchecked, and many such glasses soften or crystallise below 600 K.", "cautions": ["Some of these results are doubtful; see the notes after them."], "at_300_k_w_per_m_k": 0.167, "along_x_y_and_z_at_300_k_w_per_m_k": [0.139, 0.183, 0.179], "by_temperature_w_per_m_k": {"100 K": 0.151, "150 K": 0.16, "200 K": 0.164, "250 K": 0.166, "300 K": 0.167, "400 K": 0.168, "500 K": 0.168, "600 K": 0.169}, "notes_on_the_results": {"cautions": ["In this cell, some interpolated modes away from Γ are imaginary, and are left out."]}}, "dielectric_response": {"method": "Perturbation theory in r²SCAN+rVV10 by our DFT code, on one shifted k-point, with the ions' part from the harmonic modes at Γ. One soft mode can dominate that part in a cell.", "known_error": "These weren't checked against measurements, and defect levels in a quenched cell's gap can inflate them. In 99 chalcogenide cells the electronic constant was a median 6% above that of a method in VASP, and the static one 9%. In this cell, the program warned that the k-points may be too few for this response.", "electronic_dielectric_constant": 10.6, "static_dielectric_constant": 21.8, "mean_born_charges_e": {"Ge": 2.11, "Se": -1.85, "Te": -1.42}}, "run_times": ["r²SCAN+rVV10 relaxation, perturbation theory with a field and Allen–Feldman sums in our DFT code (100 atoms): 1,087 s on 16 vCPUs (AMD EPYC)."]}